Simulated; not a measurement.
{"formula": "Bi6GaO12", "space_group": "R-3", "property": "electric field gradients and quadrupole couplings", "method": {"name": "r²SCAN", "program": "dft", "known_error": "In our tests on 74 crystals, none a known magnet or with a U, 83 quadrupole couplings lay typically 10% from the measured ones, but small ones can be far off, and in four salts with nearly degenerate d orbitals Fe's Mössbauer splittings were mostly 1.6 to 3 times too large."}, "notes": ["The gradients are for atoms at rest. Vzz is the tensor's principal value of largest size. A coupling is the size of eQVzz/h, for the isotope's tabulated quadrupole moment Q (Stone, IAEA, INDC(NDS)-0833, 2021, and for Bi arXiv:2503.19488). A site's number counts its element's sites in the structure's order. The gradients are calculated with harder PAW data than usual, which can change the gradients at elements other than Bi by about a tenth.", "Spin–orbit coupling is left out, which can move the gradients at and beside Bi. In our tests it moved some heavy elements' by next to nothing, and Bi's in Bi₂Se₃ by over half.", "The gradients are those of the magnetic state, whose order, uneven filling of the orbitals or slight distortion can give a site a gradient or an asymmetry that the structure's symmetry forbids. Where it makes a site's atoms differ, the largest is given. An NQR line leaves out the hyperfine field of that order, which would split it.", "The remaining notes are on the crystal's structure and ground state.", "Without a U, r²SCAN can turn an insulating oxide or halide with moments into a metal.", "r²SCAN can give a metal moments that are too large, or that the real one lacks, and can choose the wrong order."], "caution": "Some of these results are doubtful; see the notes after them.", "values": {"sites": {"Bi": {"Vzz_1e21_V_per_m2": 15.4, "asymmetry": 0.74, "Vzz_axis": "at 76° to its shortest bond (to O)", "isotope": "209Bi", "quadrupole_coupling_size_MHz": 157, "highest_NQR_line_MHz": 25.0}, "Ga": {"Vzz_1e21_V_per_m2": 2.2, "asymmetry": 0.0, "isotope": "69Ga", "quadrupole_coupling_size_MHz": 9.09, "highest_NQR_line_MHz": 4.54}, "O1": {"Vzz_1e21_V_per_m2": -6.99, "asymmetry": 0.77, "isotope": "17O", "quadrupole_coupling_size_MHz": 4.33, "highest_NQR_line_MHz": 1.19}, "O2": {"Vzz_1e21_V_per_m2": 4.92, "asymmetry": 0.6, "isotope": "17O", "quadrupole_coupling_size_MHz": 3.04, "highest_NQR_line_MHz": 0.86}}}, "structure": {"cell": {"a": 10.014, "c": 9.49}, "sites": [["Bi", "18f", 0.0525, 0.2554, 0.6674], ["Ga", "3a", 0, 0, 0], ["O", "18f", 0.0398, 0.2121, 0.3862], ["O", "18f", 0.0486, 0.1912, 0.8896]], "relaxed_in": "r²SCAN", "starting_structure": "a calculated one from the Alexandria database"}, "ground_state": {"method": "r²SCAN", "program": "dft", "energy_above_hull_meV_per_atom": 141, "magnetic_order": "ferromagnetic", "kind_of_order_is_decided_in_this_method": false}, "notes_on_the_results": {"notes": ["By Löwdin's projections, Bi's p orbital along the axis of Vzz holds 0.52 electrons, and the two across it 0.55 each on average. These counts move charge from anions to cations, so they compare only between sites with like neighbours, and to about 0.03 electron. In our tests an imbalance of under 0.2 electron followed the gradient poorly.", "At Ga, O1 and O2, a coarser mesh of k-points may change the gradient by up to a quarter, or by 0.04 × 10²¹ V/m² where it is small.", "The remaining notes are on the crystal's structure and ground state.", "The magnetic order is undecided, since the lowest states are too close to rank with confidence.", "By the formula's charges, its Bi has a partly filled s shell, so in the real crystal those ions may split into two valences, and have no moments. In our tests the lowest forms of BaBiO₃, SrBiO₃ and BiO₂ had two Bi sites and no moments."]}, "run_times": {"this_property": ["r²SCAN single point with electric field gradients, 2 runs (19 atoms, spin-polarised, 800 eV cutoff): 1.7 min (325 k-points) and 4.1 min (800 k-points) on 16 vCPUs (AMD EPYC).", "r²SCAN single point (19 atoms, 325 k-points, spin-polarised): 52 s on 16 vCPUs (AMD EPYC).", "Together these used 1.8 vCPU-hours."]}}